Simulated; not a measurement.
{"formula": "Nb4MoSb4", "space_group": "I4/m", "property": "relaxed structure and formation energy", "method": {"name": "r²SCAN", "program": "dft", "known_error": "On compounds other than oxides and halides in our tests, it missed measured formation enthalpies by 0.06 eV per atom and volumes by 1.6% on average. Its competing phases and elements may have used any of our builds. Put on one zero, their energies agreed within 0.13 meV per atom in nine of ten, but about one magnetic run in fifty ended in another state."}, "notes": ["A learned potential took the relaxation's first steps, and DFT finished it. No distortion of lower symmetry was looked for, except any that an order of spins or orbitals brings, so the crystal may be unstable against one.", "The values with spin–orbit coupling rest on a further run, with no atom moved. All the others leave it out.", "The hull is built from a list of measured and predicted phases of these elements, in the same method. Most of those were relaxed by a learned potential and then loosely by DFT, which in a few left the potential's cell as it was.", "In our tests the cohesive energies of 22 transition metals missed by 0.4 eV per atom on average, and a compound carries its elements' errors in proportion.", "The states at the Fermi level are averaged over about 0.1 eV.", "The formation energy is relative to bcc Nb, bcc Mo and rhombohedral Sb.", "Our list of phases has no other structure of this formula, so none was compared."], "structure": {"cell": {"a": 10.282, "c": 3.618}, "sites": [["Nb", "8h", 0.3155, 0.3795, 0], ["Mo", "2a", 0, 0, 0], ["Sb", "8h", 0.057, 0.2909, 0]], "relaxed_in": "r²SCAN", "before_relaxation": {"source": "a calculated one, made by putting other elements into a structure from the Materials Project or the Crystallography Open Database and relaxing it with the learned potential PET-OMat", "space_group": "I4/m", "cell": {"a": 10.351, "c": 3.593}, "sites": [["Nb", "8h", 0.3157, 0.3792, 0], ["Mo", "2a", 0, 0, 0], ["Sb", "8h", 0.0568, 0.2934, 0]]}}, "values": {"formation_energy_eV_per_atom": -0.305, "energy_above_hull_meV_per_atom": 11, "cohesive_energy_eV_per_atom": 4.92, "band_gap_eV": 0.0, "states_at_fermi_level_per_eV_per_atom": 0.43, "unenhanced_sommerfeld_coefficient_mJ_per_K2_per_mol_of_atoms": 1.01, "density_g_per_cm3": 8.29, "volume_Å3_per_atom": 21.25, "magnetic_order": "none", "formation_energy_with_spin_orbit_eV_per_atom": -0.305, "band_gap_with_spin_orbit_eV": 0.0, "states_at_fermi_level_with_spin_orbit_per_eV_per_atom": 0.42, "dimensions_of_bonding": 3, "is_polar": false, "nearest_neighbours_Å": {"Nb–Sb": 2.79, "Nb–Mo": 2.9}, "neighbours": {"Nb": "5 Sb (2 at 2.79, 1 at 2.81 and 2 at 2.84 Å), 2 Mo at 2.90 Å and 4 Nb (2 at 3.21 and 2 at 3.49 Å)", "Mo": "8 Nb at 2.90 Å and 4 Sb at 3.05 Å [cuboctahedron]", "Sb": "5 Nb (2 at 2.79, 1 at 2.81 and 2 at 2.84 Å) and 1 Mo at 3.05 Å"}, "shortest_distances_of_other_pairs_Å": {"Mo–Mo": 3.62, "Sb–Sb": 3.62}, "lowest_mixture_of_other_formulas": [{"formula": "Nb5Sb4", "space_group": "I4/m", "share_of_atoms": 0.667, "formation_energy_eV_per_atom": -0.367, "structure_is_from": "the Materials Project"}, {"formula": "NbSb2", "space_group": "C2/m", "share_of_atoms": 0.222, "formation_energy_eV_per_atom": -0.319, "structure_is_from": "the Materials Project"}, {"formula": "Mo", "share_of_atoms": 0.111}], "energy_above_that_mixture_meV_per_atom": 11}, "notes_on_the_results": {"notes": ["No lower state came from starting with parallel spins."]}, "run_times": {"relaxation_and_ground_state": ["r²SCAN single point, 5 runs (9 atoms): from 9 s (160 k-points, light settings) to 24 s (648 k-points) on 4 vCPUs, summing to 69 s.", "r²SCAN relaxation (9 atoms, 192 k-points, 7 steps): 15 s on 4 vCPUs (Intel Xeon 6975P-C).", "r²SCAN single point with band energies (9 atoms, 324 k-points, bands at 195 k-points): 34 s on 4 vCPUs (Intel Xeon 6975P-C).", "r²SCAN single point with density of states (9 atoms, 135 k-points, 1,080-point k-mesh for the density of states): 25 s on 4 vCPUs (AMD EPYC).", "r²SCAN+SOC single point with density of states (9 atoms, 135 k-points, 1,080-point k-mesh for the density of states): 66 s on 4 vCPUs (Intel Xeon 6975P-C).", "Together these used 14 vCPU-minutes."]}}